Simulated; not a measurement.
{"formula": "RbLiCdCl4", "space_group": "P2_1/m", "property": "effective masses", "method": {"name": "r²SCAN+rVV10 without spin–orbit coupling or phonons, as the bare bands' conductivity masses, averaged over each edge's carriers at 300 K", "program": "The DFT code and BoltzTraP2 26.3.1", "known_error": "In our tests against HSE06 with spin–orbit coupling, r²SCAN's mean masses were 8% off for the electrons of 12 semiconductors and 13% off for the holes of nine, which were mostly too light."}, "notes": ["A carrier's mass is the harmonic mean over directions.", "The distance to the next band is the least at one k-point, among the states within 0.1 eV of the edge.", "The remaining notes are on the crystal's structure and ground state.", "The gap of a halide in r²SCAN+rVV10 is typically 25 to 35% too narrow, by our tests."], "caution": "The crystal's structure or ground state is in some doubt; see the notes after the results.", "values": {"electron_mass_mₑ": 0.54, "electron_masses_by_direction_mₑ": {"along b": 0.48, "at 11° from [101]": 0.55, "at 5° from [10−1]": 0.59}, "electron_density_of_states_mass_mₑ": 0.52, "effective_density_of_conduction_states_at_300_K_per_cm3": 9.4e+18, "conduction_bottom_at": "Γ", "distance_to_the_next_conduction_band_eV": 0.68, "hole_mass_mₑ": 1.9, "hole_masses_by_direction_mₑ": {"along b": 0.75, "at 2° from a": 5.0, "at 2° from the normal to the ab plane": 32}, "hole_density_of_states_mass_mₑ": 3.1, "effective_density_of_valence_states_at_300_K_per_cm3": 1.4e+20, "valence_top_at": "Γ", "distance_to_the_next_valence_band_eV": 0.02}, "structure": {"cell": {"a": 6.268, "b": 6.814, "c": 8.3, "beta": 99.32}, "sites": [["Rb", "2e", 0.2085, 0.25, 0.0628], ["Li", "2e", 0.3568, 0.25, 0.6798], ["Cd", "2e", 0.8286, 0.25, 0.5568], ["Cl", "2e", 0.4425, 0.25, 0.4258], ["Cl", "2e", 0.6744, 0.25, 0.8585], ["Cl", "4f", 0.1046, -0.0024, 0.7031]], "relaxed_in": "r²SCAN+rVV10", "starting_structure": "a calculated one from the Alexandria database"}, "ground_state": {"method": "r²SCAN+rVV10", "program": "dft", "energy_above_hull_meV_per_atom": 67, "magnetic_order": "none"}, "notes_on_the_results": {"notes": ["The remaining notes are on the crystal's structure and ground state.", "The crystal's relaxation moved far from the starting structure."]}, "run_times": {"this_property": ["r²SCAN+rVV10 single point with band energies, 5 runs (14 atoms, 30 k-points): from 10 s (bands at 53 k-points) to 21 s (bands at 320 k-points) on 16 vCPUs (Intel Xeon), summing to 73 s.", "BoltzTraP2, band interpolation and Boltzmann transport (14 atoms, 7 bands, 473 irreducible k-points): 5 s on 4 vCPUs (AMD EPYC).", "Together these used 20 vCPU-minutes."]}}